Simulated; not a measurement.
{"formula": "Au8Zn2Si", "space_group": "Cm", "property": "Mössbauer parameters", "of": {"nucleus": "197Au"}, "method": {"name": "r²SCAN", "program": "dft", "known_error": "Those of linear gold(I) were 11 to 38% too small, and those of square-planar gold(III) up to 1.9 mm/s off, most of all where the measured one is near zero."}, "notes": ["Spin–orbit coupling is left out, which can move the gradients at and beside Au. In our tests it moved some heavy elements' by next to nothing, and Bi's in Bi₂Se₃ by over half.", "Where the asymmetry is near 1, the signs and Vzz's axis say little."], "values": {"sites": {"Au1": {"isomer_shift_mm_per_s": null, "quadrupole_splitting_mm_per_s": 1.6, "Vzz_1e21_V_per_m2": 13.5, "asymmetry": 0.87, "Vzz_axis": "at 84° to its shortest bond (to Si)"}, "Au2": {"isomer_shift_mm_per_s": null, "quadrupole_splitting_mm_per_s": -1.59, "Vzz_1e21_V_per_m2": -14.4, "asymmetry": 0.51, "Vzz_axis": "at 24° to its shortest bond (to Si)"}, "Au3": {"isomer_shift_mm_per_s": null, "quadrupole_splitting_mm_per_s": -0.84, "Vzz_1e21_V_per_m2": -7.04, "asymmetry": 0.9, "Vzz_axis": "at 16° to its shortest bond (to Si)"}, "Au4": {"isomer_shift_mm_per_s": null, "quadrupole_splitting_mm_per_s": 2.03, "Vzz_1e21_V_per_m2": 18.1, "asymmetry": 0.59, "Vzz_axis": "at 50° to its shortest bond (to Zn)"}, "Au5": {"isomer_shift_mm_per_s": null, "quadrupole_splitting_mm_per_s": -1.52, "Vzz_1e21_V_per_m2": -14.1, "asymmetry": 0.27, "Vzz_axis": "towards a neighbouring Au"}}}, "structure": {"cell": {"a": 7.15, "b": 12.816, "c": 4.631, "beta": 115.24}, "sites": [["Au", "2a", 0, 0, 0], ["Au", "2a", 0.4912, 0, 0.4407], ["Au", "4b", 0.1141, 0.3711, 0.0308], ["Au", "4b", 0.1876, 0.1094, 0.5819], ["Au", "4b", 0.3626, 0.3038, 0.6915], ["Zn", "4b", 0.299, 0.1888, 0.1602], ["Si", "2a", 0.8449, 0, 0.4176]], "relaxed_in": "r²SCAN", "starting_structure": "a calculated one from the Alexandria database"}, "ground_state": {"method": "r²SCAN", "program": "dft", "energy_above_hull_meV_per_atom": 43, "magnetic_order": "none"}, "notes_on_the_results": {"notes": ["The parameters are for atoms at rest. Velocities are for the γ ray of 77.3 keV. The splitting has the sign of eQVzz, for the ground level's tabulated quadrupole moment Q of +547 mb (Stone, IAEA, INDC(NDS)-0833, 2021). A site's number counts its element's sites in the structure's order.", "At Au1 the isomer shift comes out as +1.06 mm/s.", "At Au2 the isomer shift comes out as +0.67 mm/s.", "At Au3 the isomer shift comes out as +1.48 mm/s.", "At Au4 the isomer shift comes out as +1.09 mm/s.", "At Au5 the isomer shift comes out as +0.62 mm/s.", "By Löwdin's projections in the DFT code, Au2's d orbitals hold 9.76 electrons, and dxy + dx²−y² − (dxz + dyz)/2 − dz² is +0.05, with z along the axis of Vzz; Au4's d orbitals hold 9.73 electrons, and dxy + dx²−y² − (dxz + dyz)/2 − dz² is −0.06, with z along the axis of Vzz; Au5's d orbitals hold 9.75 electrons, and dxy + dx²−y² − (dxz + dyz)/2 − dz² is +0.06, with z along the axis of Vzz. These counts move charge from anions to cations, so they compare only between sites with like neighbours, and to about 0.03 electron. A positive imbalance makes Vzz more positive, but uneven p orbitals, which aren't counted, often outweigh it.", "The isomer shift is against a source in Pt, from the density at the nucleus by a straight line that is fitted to the measured shifts of 12 sites. It misses those by nearly a fifth of their range, so the shift isn't given as a value."]}, "run_times": {"this_property": ["r²SCAN single point with electric field gradients (11 atoms, 975 k-points): 50 s on 16 vCPUs (Intel Xeon).", "r²SCAN single point with electric field gradients on a coarser k-mesh as a check (11 atoms, 539 k-points): 91 s on 4 vCPUs (Intel Xeon).", "r²SCAN single point (11 atoms, 539 k-points): 50 s on 16 vCPUs (Intel Xeon).", "Together these used 33 vCPU-minutes."]}}